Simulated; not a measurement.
{"formula": "WN2", "space_group": "Fd-3m", "property": "large polarons", "method": {"name": "r²SCAN, by Fröhlich's model and Feynman's solution of it, from the band masses, the Born charges and the vibrations at Γ", "program": "dft", "known_error": "In our tests on six simple semiconductors and halides, the electrons' coupling lay within 20% of the value that follows from measurements in five (listed by Devreese, arXiv:cond-mat/0004497) and was half of it in CuCl (whose measured phonon we took from memory), and holes, edges of d or f bands and compounds of Pb, Bi or Po weren't tested."}, "notes": ["Spin–orbit coupling is left out. Where an edge is made of the levels of W, other than s levels, it can change that carrier's mass severalfold, and the other values change with the mass.", "Masses are in electron masses, at the polar phonons' energy from each band edge, and α is the Fröhlich coupling. The model leaves out short-range forces, which can trap a carrier whatever its α."], "caution": "Some of these results are doubtful; see the notes after them.", "values": {"electron_frohlich_coupling": 0.355, "electron_polaron_binding_meV": 47, "electron_polaron_mass_m_e": 0.27, "hole_frohlich_coupling": 0.598, "hole_polaron_binding_meV": 80, "hole_polaron_mass_m_e": 0.62, "mean_longitudinal_polar_phonon_meV": 133}, "structure": {"origin_choice": 2, "cell": {"a": 8.504}, "sites": [["W", "8a", 0.125, 0.125, 0.125], ["N", "16c", 0, 0, 0]], "relaxed_in": "r²SCAN", "starting_structure": "a calculated one from the Materials Project"}, "ground_state": {"method": "r²SCAN", "program": "dft", "energy_above_hull_meV_per_atom": 166, "magnetic_order": "none"}, "notes_on_the_results": {"notes": ["ε∞ is 8.64 and ε₀ is 23.9, and 1/ε∞ − 1/ε₀, as a mean over directions, is 0.0739. The longitudinal polar modes that screen most lie at about 133 meV.", "Electrons, at Γ: the conductivity mass is 0.25, and α uses ⟨√m⟩² = 0.23, over 2 bands. Summed over the polar modes, α is 0.35, and with a mean phonon of 133 meV the length √(ħ/2mω) is 11.3 Å. The polaron is bound by 47.5 meV, and its mass is 0.27. By direction and band, the masses run from about 0.12 to 0.52 or more, so one mass stands for them only roughly.", "Holes, at L: the conductivity mass is 0.54, and α uses ⟨√m⟩² = 0.64. Summed over the polar modes, α is 0.60, and with a mean phonon of 133 meV the length √(ħ/2mω) is 6.7 Å. The polaron is bound by 80.2 meV, and its mass is 0.62. With the band's anisotropy, the coupling adds to the polaron's mass, to first order, as α = 0.84 would in a round band. By direction and band, the masses run from about 0.29 to 13 or more, so one mass stands for them only roughly. Many carriers would lie further from the edge than the band was followed, so the conductivity mass and the polaron's mass are rough. At 0.64 Å⁻¹ from this edge the band is still within 0.01 eV of it, where even the heaviest fitted mass would put it 0.12 eV away. So the band is flatter along that way than the model takes it to be, or has another valley there, and these carriers' values are rough.", "Each band within 0.12 eV of an edge is calculated out to 0.4 Å⁻¹ from it, and interpolated smoothly between the calculated directions. The conductivity mass is from the carriers' mean squared speed in those bands, by Boltzmann's weights. Their kT is set to two fifths of the phonons' energy, so that a parabolic band's current would be carried at that energy.", "For the coupling and the range of masses, a band is taken as a parabola in each direction, which understates α and the polaron's mass where it flattens further out. Where it doesn't reach the phonons' energy, the parabola is fitted where it comes nearest to that, and is rough. In the coupling, a split-off band counts by its Boltzmann factor at 300 K, or is left out if it's over 0.04 eV away and flat in some direction. A polaron's mass is the conductivity mass times the factor that Feynman's whole solution gives for the ellipsoid that best fits its band.", "With so narrow a calculated gap, ε∞ and a light band's mass can be far off, and the polarons' values with them.", "The remaining notes are on the crystal's structure and ground state.", "The crystal's relaxation moved far from the starting structure.", "The crystal's relaxation began in space group I-42d with 6 atoms in the primitive cell, and ended within 0.03 Å of the higher symmetry of space group Fd-3m.", "Another structure of this formula, one from the Materials Project in space group P6_3/mmc, lies 59 meV per atom below the crystal.", "At its size, the gap in r²SCAN is typically 20 to 40% too narrow, by our tests, and can be under half the real one."]}, "run_times": {"this_property": ["r²SCAN DFPT Γ-point phonons, permittivity and Born charges with their ground state (6 atoms, 5×5×5 k-mesh, 8×8×8 k-mesh for the density and further k-points of its own for the field's response): 36 s on 16 vCPUs (AMD EPYC).", "r²SCAN single point with band energies, 2 runs (6 atoms, 5×5×5 k-mesh): 10 s (bands at 49 k-points) and 14 s (bands at 105 k-points) on 4 vCPUs (AMD EPYC).", "Together these used 11 vCPU-minutes."]}}